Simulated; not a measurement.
{"formula": "Mg3AgZn", "space_group": "Pmmn", "property": "orbital make-up of the electronic states", "method": {"name": "r²SCAN, with Löwdin's projections of the states", "program": "our DFT code", "known_error": "In our tests on 61 crystals, our DFT code and VASP agreed within 0.05 eV on a centre and 1 point on a share nine times in ten, but another choice of orbitals often changes a share by 10 to 60% of itself, and typically moves a centre by 0.1 eV, or by 0.3 for an early metal's d and 0.7 for a metal's p."}, "notes": ["Our DFT code projects the states on free atoms' orbitals, made orthogonal by Löwdin's method, and our own script averages over energy, so counts and shares are approximate.", "A shell's centre is the mean energy of the middle 80% of its filled states, over all its element's atoms, and its marks are the means around their 10% and 90% points. Its count includes its share of the bonds, so a formally empty shell has one too.", "In our tests against measurement (in arXiv:1505.05245 and arXiv:2007.11150), r²SCAN put the d states of Zn and Cd 1.6 to 3.2 eV too high.", "Energies are from the Fermi level, and states are counted down to −12 eV, or −17 for Zn 3d. A shell may have gaps between its marks, so its centre is a mean and needn't be a level. Weight in a distant band can pull a mark far out, and the centre too.", "Densities of states are of both spins, and are converged to about 5%, except beside narrow peaks and in dips. Those at the Fermi level are averaged over about 0.1 eV, so beside a steep edge they take in its tail."], "caution": "Some of these results are doubtful; see the notes after them.", "structure": {"origin_choice": 2, "cell": {"a": 4.485, "b": 7.855, "c": 5.55}, "sites": [["Mg", "2a", 0.25, 0.25, 0.2469], ["Mg", "4e", 0.25, 0.0573, 0.7523], ["Ag", "2b", 0.25, 0.75, 0.4833], ["Zn", "2b", 0.25, 0.75, 0.0215]], "relaxed_in": "r²SCAN", "starting_structure": "a calculated one from the Alexandria database"}, "values": {"filled_shells": {"Ag 4d": {"electrons_per_atom": 9.9, "centre_eV": -5.49, "lower_mark_eV": -5.9, "upper_mark_eV": -5.0}, "Zn 3d": {"electrons_per_atom": 10.0, "centre_eV": -7.55, "lower_mark_eV": -7.7, "upper_mark_eV": -7.4}}, "states_at_the_fermi_level_per_eV_per_atom": 0.33, "mean_states_per_eV_per_atom_in_ranges_from_the_fermi_level": {"−1.5 to 0 eV": 0.36, "−0.3 to 0 eV": 0.36, "0 to 0.3 eV": 0.27, "0 to 1.5 eV": 0.27}, "shares_at_the_fermi_level_percent": {"Ag 4d": 2, "the rest": 98}, "states_at_the_fermi_level_per_eV_per_atom_of_its_element": {"Ag 4d": 0.027, "Zn 3d": 0.005}}, "ground_state": {"method": "r²SCAN", "program": "our DFT code", "energy_above_hull_meV_per_atom": 55, "magnetic_order": "none"}, "notes_on_the_results": {"notes": ["Within 1.5 eV of the Fermi level the density of states, per eV and atom and averaged over about 0.1 eV, is highest (0.43) at −0.60 eV. Within 1.5 eV of the Fermi level it is lowest (0.25) at +0.35 eV.", "The rest of the states lies in shells that aren't named, such as most elements' outer s, or in no orbital, as between the atoms. At the Fermi level it is so large that the named shells are a poor description. Most metals' empty p shells aren't projected on, so their neighbours' counts and shares take in part of that weight."]}, "run_times": {"this_property": ["Our DFT code, r²SCAN single point with density of states (10 atoms, 280 k-points, 1,620-point k-mesh for the density of states): 14 s on 16 vCPUs (AMD EPYC)."]}}